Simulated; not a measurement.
{"material": "amorphous SiO₂/largely crystalline HfO₂ with an oxide layer of 75% Ge and 25% In", "family": "dipole layers between amorphous silica and largely crystalline hafnia", "design": {"dopant": "In", "codopant": "Ge", "share": 75}, "added_cations_1e14_per_cm2": {"Ge": 5.44, "In": 1.81}, "method": "Learned potentials made this structure. NEP89 quenched the two films, and PET-MAD relaxed them, and then, with every mass set to 25 u, melted the middle of the stack at 5000 K, held it at 3200 K for 4.5 ps, cooled it to 1400 K in 9 ps and then to 100 K, and relaxed it. r²SCAN at 500 eV (PAW, Γ point, dipole correction) then relaxed it for up to 12 steps, towards 0.12 eV/Å. Atoms tagged 0 stayed where the potentials put them, and those tagged 2 moved as one body. The undoped stacks' and crystalline oxides' values were calculated beforehand in the DFT code, with the same PAW files. A threshold shift is the vacuum step of a blank, which is the same stack with a layer of HfO₂, less this stack's.", "check_against_measurements": "This method missed its check: for six elements, differences between mean shifts were 0.32 V off, where 0.25 was allowed and predicting no change gives 0.44. That supports a large change's direction, and not its size. The other quantities are unchecked. No measured shift was compared for Ge. No measured shift was compared for In.", "limits": "There is no silicon channel, gate metal or fixed charge, and the layer was put at the interface by hand. The potentials have no explicit long-range electrostatics. PET-MAD's energies favour large dipoles more than r²SCAN's do, so it probably exaggerates differences between layers. The slab's free faces can set its gap. The melt's height is fixed by an assumed volume for each oxide, which the added thickness mostly repeats.", "note": "This is one small glass. Its step scatters from glass to glass by 0.6 to 1.2 V, depending on the layer, so only the mean of many is a prediction. A state's shares are as the DFT code divides it among the atoms, and another division would give other shares.", "zero_of_the_shifts": "The blank only adds HfO₂ to HfO₂, which should shift nothing, yet its vacuum step lies 0.26 ± 0.05 V from that of the stack with no layer, for an unknown cause. So the zero of these shifts is unsure by about that much, and those from the blank were mostly more negative than the measured ones. This layer's mean shift is negative from the blank and positive from the stack with no layer, so the calculation doesn't show which way it moves a threshold.", "threshold_shift_of_all_cells_V": {"mean": -0.107, "standard_error": 0.071, "cells": 124, "mean_from_the_stack_with_no_layer": 0.168}, "r2SCAN": {"vacuum_step_hafnia_less_silica_eV": -1.514, "slab_gap_eV": 3.259, "highest_filled_state_shares": {"O": 0.95, "Si": 0.0, "Hf": 0.05, "Ge": 0.0, "In": 0.0}, "lowest_empty_state_shares": {"O": 0.56, "Si": 0.02, "Hf": 0.08, "Ge": 0.16, "In": 0.18}, "threshold_shift_V": 0.224, "largest_force_left_eV_per_angstrom": 0.104, "dopants": {"Ge": {"effective_coordination_number": 4.2, "oxygen_bond_angstrom": 1.78, "share_of_its_oxygens_on_Si": 0.19, "share_of_its_oxygens_on_Hf": 0.71}, "In": {"effective_coordination_number": 4.76, "oxygen_bond_angstrom": 2.14, "share_of_its_oxygens_on_Si": 0.2, "share_of_its_oxygens_on_Hf": 0.9}}, "Si_O_Si_bridges": 43, "oxygens_on_one_Si": 10, "O_O_bonds": 0}, "structure_from_the_learned_potentials": {"cell_angstrom": [10.5, 10.5, 29.0], "elements": "O O O Si O Si Si Si Si O O O Si O O Si O O Si O Si O O Si O Si O Si O Si O O O O O Si O O Si O Si O O O O O O Si O O O O O O O Si O Si Si Si Si O Si O O O O O Si O O O O Hf O Hf Hf O O O O O O O O O Hf Hf O O O Hf O Hf O O O O Hf O Hf O O O Hf O Hf Hf O O O O Hf Hf Hf O Hf Hf O Hf O O O Hf Hf Hf O O O Hf O Hf O O O O O O O O Hf O O O O Ge O In O O Ge O O Ge In O O Ge O O O O Ge O O Ge O", "tags": "10100111100101111100001100001000111111010101001000010001111010110101010022122122122221112121112222212211211121221221111211112212122111212111122211111111111111111111111", "positions_angstrom": [[2.206, 4.825, 10.485], [8.64, 5.703, 7.542], [1.89, 9.712, 9.116], [5.654, 4.928, 6.732], [6.681, 10.021, 8.842], [5.4, 0.452, 8.792], [1.973, 3.182, 13.583], [2.647, 5.521, 11.851], [1.298, 4.623, 9.176], [6.353, 4.644, 8.178], [8.553, 8.902, 7.424], [9.034, 1.937, 10.973], [1.719, 0.686, 8.523], [1.221, 2.452, 12.371], [7.954, 7.314, 12.624], [9.298, 0.327, 11.056], [5.15, 1.039, 10.304], [0.335, 0.135, 11.646], [2.967, 1.622, 5.954], [2.766, 3.223, 5.643], [8.082, 9.222, 8.921], [2.188, 3.916, 8.012], [7.823, 8.041, 10.027], [1.565, 1.202, 11.406], [8.873, 7.211, 5.395], [7.969, 4.474, 8.389], [9.904, 9.843, 5.383], [2.728, 4.519, 6.596], [1.57, 6.584, 12.435], [0.227, 0.651, 5.924], [0.451, 7.987, 6.764], [4.494, 1.259, 5.46], [7.436, 3.746, 13.216], [9.222, 10.194, 9.566], [8.152, 4.304, 9.977], [3.201, 8.813, 8.899], [1.566, 1.617, 9.835], [5.818, 8.366, 11.801], [8.563, 2.838, 6.001], [3.087, 0.846, 11.816], [8.208, 5.837, 5.971], [5.648, 5.5, 13.368], [2.876, 1.287, 7.548], [5.25, 0.407, 13.093], [8.455, 3.114, 7.615], [5.592, 3.574, 5.867], [2.878, 4.398, 13.016], [9.53, 8.482, 6.21], [0.432, 0.506, 7.539], [6.58, 5.996, 5.924], [1.726, 0.815, 5.262], [3.644, 8.445, 10.393], [4.114, 5.325, 6.858], [0.811, 6.047, 8.55], [7.326, 1.817, 5.586], [7.438, 8.452, 11.566], [3.502, 8.316, 13.152], [4.683, 1.3, 11.867], [4.266, 7.87, 11.75], [1.43, 6.865, 7.298], [5.852, 3.834, 13.334], [1.761, 5.754, 6.147], [9.386, 3.526, 10.72], [0.039, 3.72, 9.588], [8.563, 4.352, 5.315], [4.047, 6.278, 11.584], [5.712, 1.647, 7.699], [4.323, 9.814, 8.294], [5.797, 2.002, 6.128], [8.182, 9.898, 11.874], [2.737, 7.598, 7.929], [9.898, 2.016, 5.62], [8.22, 3.001, 21.925], [9.694, 10.0, 23.31], [4.164, 7.77, 18.976], [9.696, 3.0, 23.31], [1.857, 8.25, 22.206], [6.993, 8.114, 20.082], [0.49, 4.748, 23.677], [2.97, 6.5, 21.922], [9.793, 4.297, 12.074], [5.691, 6.502, 21.728], [8.549, 1.251, 23.738], [3.298, 4.75, 23.736], [8.218, 6.503, 21.926], [4.443, 4.969, 19.479], [5.687, 3.207, 19.652], [1.585, 7.626, 14.091], [0.489, 8.251, 23.68], [9.845, 5.916, 17.122], [5.69, 10.0, 21.729], [6.296, 1.173, 17.578], [1.948, 6.086, 18.042], [0.504, 6.423, 19.606], [0.443, 2.999, 21.722], [5.738, 1.25, 23.685], [2.972, 3.0, 21.921], [8.549, 8.252, 23.738], [4.444, 2.999, 23.312], [4.051, 2.465, 18.767], [7.107, 1.251, 22.214], [3.296, 1.251, 23.735], [6.493, 1.352, 19.595], [2.068, 9.657, 14.778], [7.109, 4.751, 22.212], [7.829, 1.041, 16.399], [5.652, 6.635, 19.565], [2.905, 7.848, 17.547], [0.441, 9.999, 21.723], [9.65, 7.69, 19.073], [0.441, 6.501, 21.723], [8.55, 4.753, 23.737], [8.164, 8.876, 18.648], [7.105, 8.252, 22.215], [1.859, 4.748, 22.206], [1.361, 1.36, 19.996], [1.082, 5.042, 16.268], [2.949, 4.049, 18.548], [10.492, 6.147, 14.685], [4.441, 10.0, 23.313], [1.633, 8.164, 20.019], [4.649, 1.174, 16.272], [1.688, 4.56, 20.122], [8.349, 4.329, 18.119], [1.858, 1.251, 22.206], [9.694, 6.501, 23.309], [1.526, 9.365, 17.518], [5.738, 4.75, 23.682], [1.021, 3.6, 17.805], [4.442, 6.499, 23.312], [5.693, 2.999, 21.728], [9.218, 4.121, 13.939], [0.159, 0.954, 16.346], [6.399, 9.579, 17.602], [3.296, 8.25, 23.734], [6.278, 6.706, 17.602], [0.489, 1.251, 23.677], [6.558, 3.28, 17.762], [8.183, 8.162, 16.608], [9.262, 10.394, 18.942], [0.202, 3.006, 19.617], [2.969, 10.0, 21.922], [8.218, 10.001, 21.925], [5.737, 8.25, 23.687], [6.991, 4.84, 19.896], [9.218, 1.878, 15.829], [9.137, 3.635, 16.218], [0.644, 9.95, 19.548], [5.077, 2.88, 12.229], [2.311, 6.742, 15.685], [6.151, 8.129, 16.548], [3.215, 4.025, 16.476], [10.413, 8.514, 15.267], [0.808, 9.909, 15.99], [4.22, 9.876, 14.505], [2.907, 2.133, 14.412], [5.429, 3.396, 14.84], [4.056, 2.707, 15.616], [0.911, 3.814, 14.635], [4.351, 8.614, 16.289], [9.004, 2.631, 18.718], [8.04, 5.918, 14.944], [9.289, 7.014, 15.8], [9.352, 2.123, 14.132], [6.198, 8.017, 14.749], [6.86, 6.651, 13.834], [9.666, 4.883, 19.606]]}, "structure_after_r2SCAN": {"cell_angstrom": [10.5, 10.5, 29.0], "elements": "O O O Si O Si Si Si Si O O O Si O O Si O O Si O Si O O Si O Si O Si O Si O O O O O Si O O Si O Si O O O O O O Si O O O O O O O Si O Si Si Si Si O Si O O O O O Si O O O O Hf O Hf Hf O O O O O O O O O Hf Hf O O O Hf O Hf O O O O Hf O Hf O O O Hf O Hf Hf O O O O Hf Hf Hf O Hf Hf O Hf O O O Hf Hf Hf O O O Hf O Hf O O O O O O O O Hf O O O O Ge O In O O Ge O O Ge In O O Ge O O O O Ge O O Ge O", "tags": "10100111100101111100001100001000111111010101001000010001111010110101010022122122122221112121112222212211211121221221111211112212122111212111122211111111111111111111111", "positions_angstrom": [[2.204, 4.739, 10.454], [8.64, 5.703, 7.542], [1.95, 9.729, 9.146], [5.654, 4.928, 6.732], [6.681, 10.021, 8.842], [5.391, 0.427, 8.74], [2.075, 3.12, 13.48], [2.693, 5.484, 11.767], [1.284, 4.61, 9.151], [6.353, 4.644, 8.178], [8.553, 8.902, 7.424], [9.067, 1.914, 10.942], [1.719, 0.686, 8.523], [1.296, 2.428, 12.28], [8.083, 7.246, 12.551], [9.32, 0.305, 11.048], [5.101, 0.995, 10.235], [0.355, 0.09, 11.624], [2.967, 1.622, 5.954], [2.766, 3.223, 5.643], [8.082, 9.222, 8.921], [2.188, 3.916, 8.012], [7.86, 8.012, 9.989], [1.588, 1.14, 11.365], [8.873, 7.211, 5.395], [7.969, 4.474, 8.389], [9.904, 9.843, 5.383], [2.728, 4.519, 6.596], [1.628, 6.581, 12.291], [0.227, 0.651, 5.924], [0.451, 7.987, 6.764], [4.494, 1.259, 5.46], [7.539, 3.577, 13.038], [9.226, 10.19, 9.555], [8.149, 4.281, 9.975], [3.241, 8.813, 8.866], [1.55, 1.618, 9.819], [5.909, 8.246, 11.788], [8.563, 2.838, 6.001], [3.093, 0.727, 11.769], [8.208, 5.837, 5.971], [5.77, 5.365, 13.193], [2.876, 1.287, 7.548], [5.293, 0.305, 12.991], [8.455, 3.114, 7.615], [5.592, 3.574, 5.867], [2.926, 4.399, 12.969], [9.53, 8.482, 6.21], [0.432, 0.506, 7.539], [6.58, 5.996, 5.924], [1.726, 0.815, 5.262], [3.773, 8.434, 10.329], [4.114, 5.325, 6.858], [0.811, 6.047, 8.55], [7.326, 1.817, 5.586], [7.517, 8.396, 11.537], [3.602, 8.212, 13.084], [4.681, 1.208, 11.802], [4.352, 7.794, 11.674], [1.43, 6.865, 7.298], [5.961, 3.705, 13.194], [1.761, 5.754, 6.147], [9.407, 3.496, 10.661], [0.02, 3.694, 9.497], [8.563, 4.352, 5.315], [4.102, 6.213, 11.464], [5.712, 1.647, 7.699], [4.341, 9.791, 8.194], [5.797, 2.002, 6.128], [8.222, 9.855, 11.864], [2.737, 7.598, 7.929], [9.898, 2.016, 5.62], [8.346, 2.731, 21.708], [9.82, 9.73, 23.092], [4.313, 7.55, 18.854], [9.821, 2.73, 23.093], [1.982, 7.98, 21.989], [7.124, 7.836, 19.879], [0.615, 4.478, 23.46], [3.095, 6.23, 21.705], [9.886, 4.279, 11.983], [5.816, 6.232, 21.511], [8.674, 0.981, 23.521], [3.423, 4.48, 23.519], [8.344, 6.233, 21.709], [4.558, 4.708, 19.301], [5.795, 2.943, 19.45], [1.698, 7.537, 13.992], [0.615, 7.981, 23.463], [9.974, 5.697, 16.967], [5.815, 9.73, 21.512], [6.404, 0.931, 17.383], [2.093, 5.868, 17.895], [0.596, 6.161, 19.402], [0.569, 2.729, 21.505], [5.863, 0.98, 23.468], [3.097, 2.73, 21.704], [8.675, 7.982, 23.521], [4.569, 2.729, 23.095], [4.168, 2.205, 18.549], [7.232, 0.982, 21.996], [3.422, 0.981, 23.518], [6.619, 1.097, 19.396], [2.139, 9.568, 14.641], [7.234, 4.481, 21.995], [7.886, 0.795, 16.13], [5.776, 6.369, 19.367], [3.004, 7.674, 17.48], [0.566, 9.729, 21.506], [9.771, 7.473, 18.904], [0.567, 6.231, 21.506], [8.676, 4.483, 23.52], [8.287, 8.659, 18.476], [7.23, 7.982, 21.998], [1.984, 4.479, 21.989], [1.498, 1.117, 19.778], [1.239, 4.908, 16.126], [3.071, 3.798, 18.366], [10.627, 5.993, 14.551], [4.566, 9.73, 23.096], [1.774, 7.907, 19.763], [4.755, 1.0, 16.064], [1.8, 4.296, 19.921], [8.443, 4.08, 17.931], [1.983, 0.981, 21.989], [9.82, 6.231, 23.092], [1.647, 9.217, 17.363], [5.864, 4.48, 23.465], [1.136, 3.396, 17.607], [4.567, 6.229, 23.095], [5.818, 2.73, 21.511], [9.304, 3.962, 13.816], [0.215, 0.806, 16.202], [6.518, 9.361, 17.443], [3.422, 7.98, 23.517], [6.337, 6.45, 17.39], [0.614, 0.981, 23.46], [6.658, 3.021, 17.571], [8.283, 7.924, 16.469], [9.378, 10.178, 18.756], [0.31, 2.745, 19.395], [3.094, 9.731, 21.705], [8.343, 9.731, 21.708], [5.862, 7.98, 23.47], [7.113, 4.571, 19.691], [9.27, 1.67, 15.613], [9.141, 3.412, 16.029], [0.763, 9.712, 19.349], [5.088, 2.787, 12.145], [2.429, 6.63, 15.575], [6.224, 7.916, 16.406], [3.368, 3.876, 16.315], [10.517, 8.362, 15.158], [0.89, 9.772, 15.864], [4.301, 9.771, 14.436], [3.046, 2.055, 14.236], [5.593, 3.282, 14.723], [4.206, 2.572, 15.444], [0.992, 3.648, 14.555], [4.435, 8.45, 16.195], [9.112, 2.377, 18.5], [8.161, 5.734, 14.78], [9.408, 6.822, 15.655], [9.463, 1.948, 13.925], [6.287, 7.833, 14.626], [6.975, 6.504, 13.695], [9.774, 4.619, 19.413]]}, "run_times": ["melt and quench of 2 cells with the learned potential PET-MAD, 64 runs (167 atoms): 2,345 to 8,513 s each on 4 vCPUs (AMD EPYC, Intel Xeon).", "r²SCAN relaxation, 126 runs (167 atoms): 116 to 744 s each on 16 vCPUs (AMD EPYC, Intel Xeon).", "HSE06 single point, 4 runs (167 atoms): 436 to 985 s each on 16 vCPUs (AMD EPYC, Intel Xeon).", "r²SCAN relaxation (167 atoms): 988 s on 16 vCPUs (Intel Xeon)."]}